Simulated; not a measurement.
{"material": "Pbam PbZrO₃(001), distorted by relaxation, on P-6m2 WC(10-10)", "what": "A dielectric film's permittivity, and the inverse capacitance of its ideal interface, calculated in r²SCAN+rVV10", "check_against_measurements": "The interface capacitance from this method failed its check against measurements, so it is only an ideal, abrupt interface's and shouldn't be taken for a real device's. On six measured capacitors it did worse than guessing, being about 60 m²/F too low for two of amorphous Al₂O₃, for which sapphire stood in, and from 7 too low to 9 too high for the others. The permittivities were far better than guessing, but also missed the bars that were set beforehand: the static one through a few crystals with soft modes, and the electronic one narrowly.", "cell": {"method": "Both lattices are from r²SCAN+rVV10 in VASP, and the electrode is strained to fit the film. This is the pair's smallest fit, whose faces needn't be those that would grow. The learned potential PET-MAD, with D3's dispersion, relaxed 30 placings and chose the endings and how the two lie. r²SCAN+rVV10 in our DFT code then relaxed the stack to 0.01 eV/Å, within any symmetry that it nearly had, and with the electrode's last 3 Å held where that potential left it. The DFT runs have no spin. It wasn't searched for unstable modes, and nothing tests whether the two would react.", "film": {"bulk_lattice_lengths_A": [5.88, 11.804, 8.193], "atoms": 120, "thickness_between_outer_atoms_A": 23.2, "plane_at_the_interface_before_relaxing": "4 Zr and 4 O"}, "electrode": {"bulk_lattice_lengths_A": [2.905, 2.905, 2.833], "atoms": 64, "thickness_between_outer_atoms_A": 8.0, "plane_at_the_interface_before_relaxing": "8 C", "strain_in_the_plane": "+3.8% and +1.6%"}, "shortest_distance_across": "2.21 Å, from the electrode's W to the film's O"}, "warnings": ["Some of these results are doubtful; see the notes after them."], "definitions": "The permittivity is along the film's normal. For a film of thickness t, 1/C per area is t/(ε ε₀) plus this one interface's inverse capacitance, and a capacitor's other interface adds its own. t counts from where the film would begin if all its atoms had the density of its middle, and each Å by which that plane is moved into the film adds 11.29/ε m²/F. A negative value only means that the film acts thinner than t. The added oxide thickness is the same quantity in Å of SiO₂. The electrode's imperfect screening is included. A small part of that, the Fermi level's rise within its bands, was worked out from its levels outside the program. Here t counts from 0.98 Å above the electrode's highest atom. Our DFT code's own output counts t from the input's dielectric_boundary, midway between the two sides, and lacks that small part, so it prints another value.", "with_relaxed_ions": {"method": "r²SCAN+rVV10, on 5×2 k-points with 0.15 eV of Gaussian smearing. A charged sheet over the film draws in 3×10¹² electrons per cm², and the values come from a straight line through the potential's change in the film. The ions relax in its field, at 0 K, with the film free along its normal and in shear but clamped in its plane. Constant forces cancel those that the first relaxation left.", "program": "Our DFT code (PAW, 500 eV)", "known_error": "The permittivity was a median of 4% from measurements at room temperature, on 39 crystals, but four of the five measured above 30 came out 18 to 110% too high. The inverse capacitance failed its check, and in trials on about 40 stacks a thicker film, a tighter relaxation or an electrode's finer k-mesh moved it by up to 0.8 m²/F, but for one that then fell into another structure.", "warnings": ["Some of these results are doubtful; see the notes after them."], "why_null": "The film is too thin or uneven for one permittivity, which varies by 34% in its middle.", "errors_from_the_lines_bend_and_any_leak_alone": {"permittivity": 30.0, "inverse_capacitance_m2_per_F": 0.6}, "static_permittivity": null, "inverse_interface_capacitance_m2_per_F": 0.5, "added_oxide_thickness_A": 0.2, "notes_on_the_results": {"warnings": ["The gate stack's results may be inaccurate because the permittivity varies by 34.2% near the middle of the film. Use a thicker film of one material.", "So high a permittivity rests on a soft mode, and is very sensitive to the lattice and the temperature."]}}, "with_frozen_ions": {"method": "r²SCAN+rVV10, on 5×2 k-points with 0.15 eV of Gaussian smearing. A charged sheet over the film draws in 3×10¹² electrons per cm², and the values come from a straight line through the potential's change in the film. The ions are frozen.", "program": "Our DFT code (PAW, 500 eV)", "known_error": "The permittivity was 5% too high on average, against 36 measured crystals. This inverse capacitance wasn't compared with measurements. A k-mesh twice as fine moved it by up to 0.3 m²/F on ten electrodes. VASP repeated it within 0.5 on five of the six stacks that had a value in both codes.", "errors_from_the_lines_bend_and_any_leak_alone": {"permittivity": 0.05, "inverse_capacitance_m2_per_F": 0.2}, "electronic_permittivity": 5.73, "inverse_interface_capacitance_m2_per_F": 0.1, "added_oxide_thickness_A": 0.0}, "bulk_crystal": {"method": "The dielectric response of the film's bulk crystal in r²SCAN+rVV10, along the film's normal, at 0 K and in a fixed cell", "program": "our DFT code", "known_error": "Against measurements, the electronic value was 5% too high on average (41 crystals). The static one was a median of 5% off (43), but up to 60% too high where a mode is soft, and over three times too high in rutile.", "warnings": ["Some of these results are doubtful; see the notes after them."], "pressure_at_this_lattice_GPa": -0.1, "static_permittivity": 89.1, "electronic_permittivity": 5.72, "notes_on_the_results": {"warnings": ["The static dielectric tensor may be off by 0.3% because a polar mode is soft. Rerun with .accuracy('high') and without any SCF tolerance, then compare the two tensors."]}}, "structure": {"about": "As relaxed above. The first 120 atoms are the film's.", "cell_in_the_plane_A": [[5.88, 0.0], [0.0, 11.804]], "symbols": "Pb Pb Pb Pb O O O O O O O O Zr Zr Zr Zr O O O O Pb Pb Pb Pb O O O O O O O O Zr Zr Zr Zr O O O O Pb Pb Pb Pb O O O O O O O O Zr Zr Zr Zr O O O O Pb Pb Pb Pb O O O O O O O O Zr Zr Zr Zr O O O O Pb Pb Pb Pb O O O O O O O O Zr Zr Zr Zr O O O O Pb Pb Pb Pb O O O O O O O O Zr Zr Zr Zr O O O O W C W C W C W C W C W C W C W C W C W C W C W C W C W C W C W C W C W C W C W C W C W C W C W C W C W C W C W C W C W C W C W C", "positions_A": "0.84 1.59 38.94; 4.80 10.05 38.62; 3.78 4.31 38.94; 1.86 7.65 38.62; 1.25 9.86 38.66; 4.63 2.26 38.48; 4.19 7.85 38.66; 1.69 3.64 38.48; 0.32 0.32 37.06; 3.26 5.58 37.06; 0.30 6.12 36.83; 3.24 11.58 36.83; 4.51 7.28 36.70; 1.45 4.41 36.56; 4.39 1.49 36.56; 1.57 10.42 36.70; 5.49 9.18 36.57; 0.06 3.02 36.06; 3.00 2.88 36.06; 2.55 8.52 36.57; 1.28 1.57 34.54; 4.63 10.27 34.58; 4.22 4.33 34.54; 1.69 7.44 34.58; 1.19 10.50 34.64; 4.73 0.98 34.56; 4.13 7.20 34.64; 1.79 4.92 34.56; 0.12 2.90 32.87; 5.64 9.05 32.68; 2.70 8.65 32.68; 3.06 3.00 32.87; 1.44 4.45 32.53; 4.47 7.36 32.54; 1.53 10.34 32.54; 4.38 1.45 32.53; 0.08 5.97 32.37; 3.02 -0.07 32.37; 0.08 0.04 32.15; 3.02 5.86 32.15; 1.20 1.43 30.43; 4.72 10.30 30.54; 4.14 4.47 30.43; 1.78 7.41 30.54; 1.34 9.96 30.48; 4.58 1.84 30.50; 4.28 7.74 30.48; 1.64 4.06 30.50; 0.03 0.01 28.82; 2.97 5.89 28.82; 0.00 5.89 28.60; 2.94 0.01 28.60; 4.47 7.37 28.44; 1.43 4.44 28.45; 4.37 1.46 28.45; 1.53 10.33 28.44; 5.71 8.99 28.17; 0.22 2.80 28.21; 3.16 3.10 28.21; 2.77 8.72 28.17; 1.23 1.51 26.40; 4.67 10.28 26.39; 4.17 4.39 26.40; 1.73 7.42 26.39; 1.18 10.70 26.39; 4.73 1.13 26.40; 4.12 7.01 26.39; 1.79 4.77 26.40; 0.21 2.80 24.60; 5.71 8.98 24.62; 2.77 8.72 24.62; 3.15 3.10 24.60; 1.43 4.43 24.34; 4.47 7.37 24.34; 1.53 10.33 24.34; 4.37 1.47 24.34; 0.00 5.89 24.16; 2.95 0.01 24.16; 0.00 -0.01 23.95; 2.94 5.91 23.95; 1.20 1.44 22.31; 4.70 10.37 22.30; 4.14 4.46 22.31; 1.76 7.33 22.30; 1.33 9.94 22.30; 4.57 1.86 22.30; 4.27 7.76 22.30; 1.63 4.04 22.30; 0.01 0.00 20.68; 2.95 5.90 20.68; 5.89 5.90 20.48; 2.95 11.80 20.48; 4.47 7.36 20.26; 1.43 4.44 20.26; 4.37 1.46 20.26; 1.53 10.34 20.26; 5.73 8.96 19.95; 0.16 2.84 19.95; 3.10 3.06 19.95; 2.79 8.74 19.95; 1.27 1.57 18.18; 4.62 10.23 18.19; 4.21 4.33 18.18; 1.68 7.47 18.19; 1.21 10.78 18.22; 4.68 1.02 18.22; 4.15 6.92 18.22; 1.74 4.88 18.22; 0.06 2.92 16.54; 5.83 8.88 16.54; 2.89 8.82 16.54; 3.00 2.98 16.54; 1.44 4.43 16.21; 4.45 7.37 16.21; 1.51 10.34 16.21; 4.38 1.46 16.21; 5.88 5.90 15.78; 2.94 11.80 15.78; 0.00 11.80 15.69; 2.94 5.90 15.69; 2.94 4.43 6.00; 4.41 5.90 6.67; 2.94 5.90 8.37; 4.41 4.43 9.20; 2.94 4.43 10.86; 4.41 5.90 11.71; 2.94 5.90 13.48; 4.42 4.39 13.86; 2.94 1.47 6.00; 4.41 2.95 6.67; 2.94 2.95 8.37; 4.41 1.47 9.20; 2.94 1.47 10.86; 4.41 2.94 11.63; 2.94 2.95 13.32; 4.41 1.55 13.96; 2.94 10.33 6.00; 4.41 11.80 6.67; 2.94 11.80 8.37; 4.41 10.33 9.20; 2.94 10.34 10.86; 4.41 11.81 11.71; 2.94 11.80 13.45; 4.41 10.29 13.86; 2.94 7.38 6.00; 4.41 8.85 6.67; 2.94 8.85 8.37; 4.41 7.37 9.20; 2.94 7.37 10.86; 4.41 8.85 11.63; 2.94 8.85 13.32; 4.41 7.45 13.96; 5.88 4.43 6.00; 1.47 5.90 6.67; 0.00 5.90 8.37; 1.47 4.43 9.20; 0.00 4.43 10.86; 1.47 5.90 11.71; 0.00 5.90 13.45; 1.47 4.35 13.96; 5.88 1.47 6.00; 1.47 2.95 6.67; 0.00 2.95 8.37; 1.47 1.47 9.20; 5.88 1.47 10.86; 1.47 2.95 11.63; 0.00 2.95 13.32; 1.48 1.51 13.86; 5.88 10.33 6.00; 1.47 11.80 6.67; 0.00 11.80 8.37; 1.47 10.33 9.20; 0.00 10.34 10.86; 1.47 11.80 11.71; 0.00 11.80 13.48; 1.47 10.25 13.96; 5.88 7.38 6.00; 1.47 8.85 6.67; 0.00 8.85 8.37; 1.47 7.37 9.20; 5.88 7.37 10.86; 1.47 8.86 11.63; 0.00 8.85 13.32; 1.47 7.42 13.86"}, "notes_on_the_results": {"warnings": ["In the film's middle, bonds have changed by 0.04 Å rms and the spacing by −0.1%. So it is no longer quite the named crystal."]}, "run_times": ["structure search with the learned potential PET-MAD and D3 (184 atoms): 594 s on 16 vCPUs (AMD EPYC).", "r²SCAN+rVV10 relaxation of the stack in our DFT code (184 atoms): 635 s on 16 vCPUs (AMD EPYC).", "r²SCAN+rVV10 gating of the stack with frozen ions in our DFT code (184 atoms): 516 s on 32 vCPUs (AMD EPYC).", "r²SCAN+rVV10 gating of the stack with relaxed ions in our DFT code (184 atoms): 1,986 s on 60 vCPUs (Intel Xeon).", "r²SCAN+rVV10 dielectric response of the bulk crystal in our DFT code (40 atoms): 310 s on 32 vCPUs (AMD EPYC)."]}